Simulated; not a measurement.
{"formula": "Sr3LaPd4", "space_group": "P4/mmm", "property": "optical response and colour of a metal", "method": {"name": "r²SCAN", "program": "dft", "known_error": "In our tests on 21 metals, its reflectance near 633 nm missed the measured one by 4 percentage points in the median, but by 19 to 28 in copper, TiN and AuAl₂, and in an earlier test by 38 in VN."}, "notes": ["The spectrum is that of independent particles, without local fields or spin–orbit coupling. The free electrons' damping isn't calculated, but taken as 0.1 eV. The transitions between bands are smeared by 0.1 eV, and their lifetimes, which would smooth peaks and dips, are left out.", "A reflectance is a flat surface's at normal incidence, and the colour is that of its mirror reflection in daylight. They and ε are means over polarisations. The film is free-standing and has that mean ε, and the sunlight is AM1.5G. The sphere is far smaller than the wavelength, and a value for a range is a mean over photon energy.", "r²SCAN misplaces the f levels of La, so the transitions from or to them are unreliable.", "The lowest plasmon is taken as the first energy at which ε₁ rises through zero with an ε₂ under 2, or under 5 if that zero is sharp. The strongest peak of energy loss can lie far higher. Over 8 eV ε₁ often grazes zero, so the plasmon can be many eV wide, and another zero could have counted. Its energy hasn't been tested against measurement."], "values": {"unscreened_plasma_energy_of_free_electrons_eV": 3.87, "least_unscreened_plasma_energy_over_polarisations_eV": 3.53, "polarisation_of_plasmon_and_onset": "across c", "lowest_plasmon_eV": 9.8, "interband_onset_eV": null, "reflectance_percent": {"450 nm": 45, "550 nm": 54, "633 nm": 58, "650 nm": 58}, "permittivity_at_633_nm": {"ε1": -5.5, "ε2": 15}, "interband_ε2": {"0.5 eV": 15, "0.75 eV": 19, "1 eV": 30, "1.25 eV": 28, "1.5 eV": 25, "2 eV": 14, "3 eV": 7.0, "5 eV": 5.4}, "plasmonic_quality_−ε1/ε2_at_633_nm": 0.37, "colour_CIELAB": {"L*": 79, "a*": 0, "b*": 9, "C*": 9}, "sunlight_absorbed_by_an_opaque_piece_percent": 44, "daylight_through_a_10_nm_film_percent": 35, "width_of_hyperbolic_range_eV": 0.0, "absorption_of_a_small_sphere_in_water_um2_per_um3": {"400 to 700 nm": 27, "700 to 1350 nm": 5.6}, "mean_interband_ε2_from_800_to_2500_nm": 24}, "structure": {"cell": {"a": 3.702, "c": 14.844}, "sites": [["Sr", "1a", 0, 0, 0], ["Sr", "2g", 0, 0, 0.2484], ["La", "1b", 0, 0, 0.5], ["Pd", "2h", 0.5, 0.5, 0.1248], ["Pd", "2h", 0.5, 0.5, 0.3917]], "relaxed_in": "r²SCAN", "starting_structure": "a calculated one from the Alexandria database"}, "ground_state": {"method": "r²SCAN", "program": "dft", "energy_above_hull_meV_per_atom": 50, "magnetic_order": "none"}, "notes_on_the_results": {"notes": ["The free electrons' plasma energy is 3.87 eV (4.0 across c and 3.5 along c). The plasmon is given for light polarised across c, where the crystal conducts best. That polarisation's ε₁ first rises through zero at 0.74 eV, but with an ε₂ of 22 that is too damped to count as a plasmon. The lowest zero that is sharp, or has little loss, is the plasmon at 9.80 eV.", "Up to 8 eV, the mean ε₂ of the transitions between bands has local peaks of 30 at 1.1 eV and 6.0 at 5.2 eV. For light polarised across c, the ε₂ of the transitions between bands is already over 1 at 0.3 eV, the lowest energy that is looked at, so no onset is given. A clear window, in which it stays under 1 just above the plasmon, is looked for only where the plasmon lies under 5 eV.", "At 633 nm, depending on the polarisation, it reflects 59% across c and 55% along c, a contrast of 4 points.", "Between 0.5 and 5 eV, a small sphere of it in water absorbs with its most prominent peak at 4.16 eV, where its cross-section for each volume is 64 μm² per μm³ and ε is −1.1 + 4.8i for the polarisation that absorbs most. The sphere's plasmon needs ε₁ near −3.5 and a small ε₂.", "From 1.07 eV to 1.37 eV, ε₁ is negative for one polarisation and positive for another, and that is the widest of several such stretches. But to count as hyperbolic it has to be larger in size than ε₂ in both, and no such range is 0.05 eV wide. Within that stretch it comes nearest at 1.21 eV, where ε is 4.3 + 29i across c and −4.1 + 28i along c."]}, "run_times": {"this_property": ["r²SCAN single point with independent-particle optics (8 atoms, 288 k-points, 162 bands, k·p interpolation between the k-points): 1.8 min on 4 vCPUs (AMD EPYC)."]}}